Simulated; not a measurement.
{"formula": "BaO", "space_group": "Fm-3m", "property": "large polarons", "method": {"name": "r²SCAN, by Fröhlich's model and Feynman's solution of it, from the band masses, the Born charges and the vibrations at Γ", "program": "dft", "known_error": "In our tests on six simple semiconductors and halides, the electrons' coupling lay within 20% of the value that follows from measurements in five (listed by Devreese, arXiv:cond-mat/0004497) and was half of it in CuCl (whose measured phonon we took from memory), and holes, edges of d or f bands and compounds of Pb, Bi or Po weren't tested."}, "notes": ["Masses are in electron masses, at the polar phonons' energy from each band edge, and α is the Fröhlich coupling. The model leaves out short-range forces, which can trap a carrier whatever its α.", "The remaining notes are on the crystal's structure and ground state.", "The gap in r²SCAN is typically 20 to 30% too narrow, by our tests."], "structure": {"cell": {"a": 5.544}, "sites": [["Ba", "4a", 0, 0, 0], ["O", "4b", 0.5, 0.5, 0.5]], "relaxed_in": "r²SCAN", "starting_structure": "a measured one from the Crystallography Open Database"}, "values": {"electron_frohlich_coupling": 2.92, "electron_polaron_binding_meV": 152, "electron_polaron_mass_m_e": 0.99, "hole_frohlich_coupling": 4.78, "hole_polaron_binding_meV": 257, "hole_polaron_mass_m_e": null, "mean_longitudinal_polar_phonon_meV": 50}, "ground_state": {"method": "r²SCAN", "program": "dft", "energy_above_hull_meV_per_atom": 0, "magnetic_order": "none"}, "notes_on_the_results": {"notes": ["ε∞ is 3.88 and ε₀ is 59.3, and 1/ε∞ − 1/ε₀, as a mean over directions, is 0.241. The longitudinal polar modes that screen most lie at about 50 meV.", "Electrons, at X: the conductivity mass is 0.51, and α uses ⟨√m⟩² = 0.54. Summed over the polar modes, α is 2.92, and with a mean phonon of 50 meV the length √(ħ/2mω) is 11.9 Å. The polaron is bound by 152 meV, and its mass is 0.99. By direction and band, the masses run from about 0.39 to 1.2 or more, so one mass stands for them only roughly.", "Holes, at X: the conductivity mass is 1.0, and α uses ⟨√m⟩² = 1.5. Summed over the polar modes, α is 4.78, and with a mean phonon of 50 meV the length √(ħ/2mω) is 7.2 Å. The polaron is bound by 257 meV, and its mass is 12. With the band's anisotropy, the coupling is taken to add to the polaron's mass as α = 6.69 would in a round band. By direction and band, the masses run from about 0.42 to 3.8 or more, so one mass stands for them only roughly. The polaron's mass counts as no value, since at so strong a coupling it rises steeply with any error in α, and the carrier may trap itself."]}, "run_times": {"this_property": ["r²SCAN DFPT Γ-point phonons, permittivity and Born charges with their ground state (2 atoms, 7×7×7 k-mesh): 7 s on 4 vCPUs (AMD EPYC).", "r²SCAN single point with band energies (2 atoms, 6×6×6 k-mesh, bands at 56 k-points): 2 s on 4 vCPUs (Intel Xeon).", "Together these used 36 vCPU-seconds."]}}